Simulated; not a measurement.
{"material": "amorphous Si₅₀Ge₃₃Mg₁₇ oxide", "family": "silicate glasses and oxynitrides", "design": {"base": "Si", "second": "Mg", "second_percent": 17, "third": "Ge", "third_percent": 33, "fourth": null, "fourth_percent": 0, "nitrogen": 0}, "nominal_atomic_percent": {"Ge": 11.66, "Mg": 6.01, "O": 64.66, "Si": 17.67}, "method": "One cell of this glass, which learned potentials quenched from the melt and DFT then relaxed. One cell's values scatter about the glass's. Springs kept the hot anions from pairing. So fast a quench leaves more disorder than a real glass has, and the composition may really crystallise or unmix. VASP then calculated the cells in r²SCAN+rVV10 at one k-point, without spin. A cell counts as relaxed if no force is over 0.15 eV/Å. A learned potential proposes how the ions follow a strain or a field, and directions in which it slides are pinned. That can leave one cell's modulus a fifth too high. The moduli are Voigt's averages, an upper bound. Neighbours are counted within 1.32 times the cation's usual distance to its three nearest anions, and their means are over the cations. The mean bond length averages each kind of bond's median. The formation energy is from the elements' crystals and molecules, whose runs had their own cutoff and k-meshes, with no correction. The electrons' responses are plain r²SCAN's. The spectrum is of independent electrons on a finer mesh, with the empty bands raised by HSE06's shift. Tauc's line is fitted where α is 30,000 to 200,000 per cm, and no gap is given where it ends well below the cells' lowest transitions. The index is at 633 nm, from ε∞ in a finite field, with that spectrum's dispersion.", "check_against_measurements": {"summary": "Against measurements on dense films and bulk glasses of oxides and oxynitrides, this method's mean error, and its root-mean-square error in a change, were: density 1% low and 5% (45 cases); Young's modulus 18% low and 21% (29 cases); index 1% high and 3% (34 cases); dielectric constant κ 3% low and 37% (76 cases); Tauc gap 13% low and 23% (31 cases, and 1 with no value). Over amorphous materials of all sorts, they were 1% high and 2% for 50 bond lengths, and 1% high and 13% for 53 coordination numbers. No formation energy or thermal conductivity was compared.", "properties": {"density": {"bar": "met", "least_change_taken_as_resolved": "12%"}, "Young's modulus": {"bar": "missed, with an error in a change of 21% (23% among films), against a bar of 11% and 64% for predicting no change", "least_change_taken_as_resolved": "26%"}, "refractive index": {"bar": "missed, with an error in a change of 4.1% among films, against a bar of 3.5% and 19% for predicting no change", "least_change_taken_as_resolved": "7%"}, "dielectric constant κ": {"bar": "missed, with an error in a change of 37% (45% among films), against a bar of 15% and 90% for predicting no change", "least_change_taken_as_resolved": "45%"}, "Tauc gap": {"bar": "missed, with an error in a change of 23%, against a bar of 9% and 39% for predicting no change", "least_change_taken_as_resolved": "26%"}, "mean bond length": {"bar": "missed, with an error in a change of 2.7% among films, against a bar of 2% and 22% for predicting no change", "least_change_taken_as_resolved": "4%"}, "mean coordination number": {"bar": "missed, with an error in a change of 13% (15% among films), against a bar of 10% and 69% for predicting no change", "least_change_taken_as_resolved": "17%"}}}, "atoms_in_the_cell": {"Ge": 12, "Mg": 6, "O": 66, "Si": 18}, "density_g_per_cm3": 3.215, "youngs_modulus_gpa": 89.259, "mean_coordination": 4.278, "mean_bond_length_angstrom": 1.751, "formation_energy_ev_per_atom": -2.542, "static_dielectric_constant": 6.439, "refractive_index": 1.612, "tauc_gap_ev": 5.373, "bulk_modulus_gpa": 57.9, "shear_modulus_gpa": 35.903, "electronic_dielectric_constant": 2.557, "hse06_gap_between_levels_at_gamma_ev": 4.444, "failures": [], "structure_from_the_learned_potential": {"cubic_cell_side_angstrom": 11.049, "positions_angstrom": {"Ge": [[6.216, 5.277, 6.698], [10.264, 8.947, 4.266], [5.734, 8.489, 6.06], [6.666, 8.254, 2.976], [1.834, 0.711, 1.325], [2.694, 8.042, 10.189], [9.16, 6.283, 3.174], [8.978, 3.813, 0.985], [9.649, 9.184, 7.246], [8.293, 0.529, 4.118], [6.023, 4.275, 1.393], [2.276, 5.347, 9.995]], "Mg": [[0.278, 9.294, 1.239], [1.522, 7.48, 7.158], [5.271, 7.209, 0.239], [7.294, 5.57, 9.564], [9.483, 6.299, 7.042], [10.594, 8.051, 9.674]], "O": [[1.235, 1.461, 2.8], [8.916, 10.036, 4.595], [2.916, 4.319, 6.79], [9.652, 8.895, 0.149], [6.807, 1.156, 8.055], [7.738, 5.455, 7.52], [0.348, 0.276, 0.436], [0.844, 8.728, 4.87], [2.806, 7.367, 5.692], [4.571, 10.345, 2.881], [8.728, 8.285, 8.506], [5.159, 7.958, 2.15], [5.692, 6.75, 5.936], [2.814, 1.697, 0.296], [0.582, 1.525, 7.557], [4.331, 9.482, 6.262], [1.159, 6.322, 3.892], [7.294, 9.72, 10.148], [7.031, 0.402, 2.963], [4.504, 10.978, 8.47], [0.295, 6.058, 6.479], [1.127, 8.34, 10.832], [10.898, 10.234, 2.968], [5.217, 1.895, 10.02], [2.461, 1.95, 5.723], [5.941, 3.919, 5.611], [7.403, 3.163, 1.281], [6.437, 7.349, 9.586], [3.564, 3.883, 4.325], [10.817, 3.749, 8.554], [0.707, 4.905, 10.688], [9.472, 8.084, 5.871], [3.397, 6.415, 10.88], [4.507, 3.652, 0.779], [0.962, 3.96, 4.993], [5.203, 4.899, 8.125], [8.752, 0.235, 0.602], [10.101, 6.259, 8.998], [9.066, 2.298, 7.331], [1.932, 6.674, 8.918], [9.975, 1.439, 9.607], [9.684, 1.467, 3.585], [6.445, 5.606, 0.397], [6.436, 9.012, 4.54], [9.762, 5.448, 4.599], [0.154, 8.872, 7.929], [6.57, 9.074, 7.508], [7.476, 6.71, 3.274], [5.809, 4.415, 3.102], [3.15, 8.794, 8.616], [3.906, 8.803, 0.329], [2.806, 8.191, 3.025], [0.45, 0.433, 5.184], [8.999, 10.791, 7.336], [2.268, 10.719, 7.026], [9.013, 4.455, 10.369], [4.463, 2.408, 7.648], [7.553, 9.127, 1.727], [3.075, 3.932, 9.371], [5.17, 1.212, 1.39], [5.141, 1.884, 3.931], [10.114, 2.506, 0.953], [9.515, 5.188, 1.875], [2.337, 10.149, 1.657], [7.534, 1.157, 5.55], [10.004, 7.802, 2.932]], "Si": [[10.474, 4.873, 9.657], [7.172, 8.618, 8.944], [10.018, 1.109, 0.127], [1.455, 0.877, 6.373], [3.74, 9.136, 2.036], [4.392, 2.104, 0.328], [0.068, 0.672, 3.628], [8.071, 1.048, 7.065], [10.385, 2.23, 8.258], [5.443, 0.671, 2.873], [2.028, 7.663, 4.357], [0.337, 5.465, 5.001], [5.132, 3.493, 4.247], [3.915, 3.89, 7.977], [3.579, 9.984, 7.604], [8.298, 9.716, 0.407], [5.279, 1.32, 8.523], [2.455, 3.536, 5.438]]}}, "structure_relaxed_by_dft": {"cubic_cell_side_angstrom": 11.003, "positions_angstrom": {"Ge": [[6.173, 5.265, 6.701], [10.236, 8.912, 4.238], [5.69, 8.472, 6.032], [6.631, 8.216, 2.971], [1.837, 0.719, 1.287], [2.694, 7.993, 10.134], [9.125, 6.25, 3.169], [8.951, 3.766, 1.009], [9.624, 9.154, 7.199], [8.249, 0.53, 4.06], [6.014, 4.261, 1.408], [2.271, 5.303, 9.994]], "Mg": [[0.292, 9.237, 1.229], [1.561, 7.441, 7.127], [5.265, 7.167, 0.232], [7.381, 5.601, 9.566], [9.439, 6.264, 7.009], [10.535, 8.034, 9.632]], "O": [[1.255, 1.461, 2.776], [8.855, 9.977, 4.517], [2.833, 4.267, 6.778], [9.607, 8.87, 0.149], [6.784, 1.147, 8.015], [7.699, 5.43, 7.526], [0.356, 0.256, 0.407], [0.862, 8.677, 4.86], [2.847, 7.315, 5.651], [4.549, 10.27, 2.898], [8.692, 8.283, 8.469], [5.125, 7.897, 2.145], [5.697, 6.734, 5.895], [2.77, 1.729, 0.233], [0.595, 1.555, 7.513], [4.308, 9.5, 6.219], [1.155, 6.265, 3.888], [7.25, 9.72, 10.106], [6.986, 0.422, 2.904], [4.467, 10.937, 8.482], [0.306, 6.023, 6.473], [1.124, 8.303, 10.767], [10.871, 10.188, 2.943], [5.233, 1.927, 9.989], [2.471, 1.904, 5.659], [5.916, 3.895, 5.621], [7.373, 3.112, 1.298], [6.425, 7.329, 9.557], [3.544, 3.887, 4.313], [10.78, 3.754, 8.533], [0.691, 4.896, 10.688], [9.431, 8.048, 5.828], [3.39, 6.369, 10.869], [4.482, 3.659, 0.804], [0.923, 3.899, 4.967], [5.102, 4.922, 8.086], [8.715, 0.256, 0.62], [10.009, 6.242, 8.989], [9.027, 2.32, 7.275], [1.941, 6.613, 8.885], [9.916, 1.427, 9.544], [9.645, 1.475, 3.537], [6.466, 5.589, 0.414], [6.412, 8.999, 4.524], [9.697, 5.418, 4.614], [0.172, 8.815, 7.887], [6.525, 9.065, 7.479], [7.44, 6.669, 3.262], [5.811, 4.398, 3.119], [3.156, 8.718, 8.547], [3.91, 8.763, 0.304], [2.76, 8.137, 2.972], [0.426, 0.422, 5.161], [8.993, 10.768, 7.268], [2.232, 10.666, 7.026], [8.97, 4.42, 10.347], [4.44, 2.398, 7.617], [7.506, 9.09, 1.72], [3.042, 3.874, 9.361], [5.053, 1.189, 1.394], [5.106, 1.871, 3.935], [10.124, 2.494, 0.939], [9.513, 5.144, 1.885], [2.347, 10.112, 1.62], [7.493, 1.154, 5.499], [9.986, 7.757, 2.902]], "Si": [[10.426, 4.861, 9.645], [7.137, 8.612, 8.91], [9.986, 1.101, 0.111], [1.446, 0.866, 6.338], [3.727, 9.083, 2.015], [4.353, 2.124, 0.314], [0.078, 0.678, 3.596], [8.039, 1.058, 7.01], [10.341, 2.241, 8.211], [5.389, 0.661, 2.869], [2.036, 7.607, 4.328], [0.324, 5.415, 4.996], [5.113, 3.48, 4.253], [3.858, 3.868, 7.95], [3.56, 9.955, 7.583], [8.254, 9.696, 0.413], [5.264, 1.321, 8.499], [2.426, 3.496, 5.403]]}}, "run_times": ["melt and quench on the learned potential PET-MAD-S 1.6 (with VASP's single points, to correct its pressure), 6 runs (99 to 102 atoms): 3,163 to 7,877 s each on 4 vCPUs (AMD EPYC, Intel Xeon).", "r²SCAN+rVV10 relaxation in VASP, 6 runs (99 to 102 atoms): 500 to 1,490 s each on 16 vCPUs (AMD EPYC, Intel Xeon).", "r²SCAN response to a field in VASP, 4 runs (99 to 102 atoms): 1,057 to 1,575 s each on 16 vCPUs (AMD EPYC, Intel Xeon).", "r²SCAN response to a field in VASP (again, by damped steps, as the Born charges had missed their sum rule), 3 runs (102 atoms): 1,333 to 1,842 s each on 16 vCPUs (AMD EPYC).", "r²SCAN+rVV10 force constants in VASP, 4 runs (99 to 102 atoms): 753 to 1,124 s each on 16 vCPUs (AMD EPYC, Intel Xeon).", "r²SCAN+rVV10 elastic constants in VASP, 6 runs (99 to 102 atoms): 1,227 to 3,264 s each on 16 vCPUs (AMD EPYC, Intel Xeon).", "HSE06 levels in VASP, 4 runs (99 to 102 atoms): 122 to 194 s each on 16 vCPUs (AMD EPYC, Intel Xeon).", "r²SCAN optical spectrum in VASP, 4 runs (99 to 102 atoms): 383 to 759 s each on 16 vCPUs (AMD EPYC)."]}